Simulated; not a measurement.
{"formula": "CsRbFe2I8", "space_group": "C2/m", "property": "magnetic ground state among collinear orders", "method": {"name": "r²SCAN+U+rVV10 (U = 2.5 eV on Fe)", "program": "dft", "known_error": "On oxides and halides with a U in our tests, it told rightly whether a magnet has a net moment or is an antiferromagnet in 158 of 184, missed measured ordered moments by 0.3 μB on average, and gave an order to 10 of 11 that really have none. Its competing phases and elements may have used any of our builds. Put on one zero, their energies agreed within 0.13 meV per atom in nine of ten, but about one magnetic run in fifty ended in another state."}, "notes": ["The moments are spins alone, and a site's is that within a sphere whose radius is about 0.4 of its atom's shortest bond.", "A label such as I2 counts that element's sites, in the structure's order.", "The values with spin–orbit coupling rest on a further run, with no atom moved and the spins started along c. All the others leave it out.", "In our tests on five chlorides and bromides, the gap in r²SCAN with a U was up to 1.5 eV too narrow.", "With spin–orbit coupling a gap in r²SCAN+U+rVV10 is usually too narrow, so it needn't be nearer the real one than the gap without."], "caution": "Some of these results are doubtful; see the notes after them.", "structure": {"cell": {"a": 14.152, "b": 8.022, "c": 11.726, "beta": 124.76}, "sites": [["Cs", "2a", 0, 0, 0], ["Rb", "2d", 0, 0.5, 0.5], ["Fe", "4i", 0.2312, 0, 0.7919], ["I", "4i", 0.0161, 0, 0.6866], ["I", "4i", 0.3596, 0, 0.0571], ["I", "8j", 0.2297, 0.2501, 0.3123]], "relaxed_in": "r²SCAN+U+rVV10 (U = 2.5 eV on Fe)", "starting_structure": "a calculated one from the Alexandria database"}, "values": {"magnetic_order": "antiferromagnetic", "kind_of_order_is_decided_in_this_method": true, "net_moment_μB_per_formula_unit": 0.0, "site_moments_μB": {"Fe": [3.83, -3.83], "I2": [0.11, -0.11], "I3": [0.12, -0.12], "I1": [0.12, -0.12]}, "with_spin_orbit": {"sizes_of_spin_moments_μB": {"Fe": 3.81}}, "without_it_on_the_same_k_points": {"sizes_of_spin_moments_μB": {"Fe": 3.83}}, "list_of_orders": [{"order": "the ground state's order (spins opposed in none of the Fe–Fe pairs at 6.10 Å, none at 6.21 Å and all at 6.27 Å)", "energy_meV_per_magnetic_atom": -18.9}, {"order": "spins opposed in all of the Fe–Fe pairs at 6.10 Å, none at 6.21 Å and none at 6.27 Å", "energy_meV_per_magnetic_atom": -17.9}, {"order": "spins opposed in none of the Fe–Fe pairs at 6.10 Å, all at 6.21 Å and all at 6.27 Å", "energy_meV_per_magnetic_atom": -15.8}, {"order": "spins opposed in none of the Fe–Fe pairs at 6.10 Å, all at 6.21 Å and none at 6.27 Å", "energy_meV_per_magnetic_atom": -3.6}, {"order": "parallel spins", "energy_meV_per_magnetic_atom": 0}]}, "ground_state": {"method": "r²SCAN+U+rVV10", "program": "dft", "energy_above_hull_meV_per_atom": 65}, "notes_on_the_results": {"notes": ["By their coarse meshes of k-points, the list's energies can be several meV off.", "The crystal's relaxation began in space group P-3m1 with 12 atoms in the primitive cell, and didn't keep that symmetry.", "Spins are parallel out to 6.21 Å, and opposed in all of the Fe–Fe pairs at 6.27 Å and in none at 8.02 Å. With its spins parallel, the net moment is 10.00 μB per formula unit, which counts the spin outside the spheres too.", "This is the lowest state found from 22 collinear starts. The list's distances and energies, per Fe, are from rougher runs with fewer k-points, on one structure close to the final one. With the two compared states relaxed and with the full k-points, this state lies 17.4 meV per Fe below parallel spins. The list leaves out further states.", "Parallel spins end 332 meV per Fe lower from a later start than from their first one, which may come from another structure, other moments or another filling of the orbitals.", "The ground state's band edges weren't searched for again with spin–orbit coupling, so its gap with that may be too wide."]}}